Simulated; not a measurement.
{"formula": "RbCrW2O8", "space_group": "P-3m1", "property": "band gap", "method": {"name": "HSE06, without phonons or spin–orbit coupling, but for the values that name the coupling", "program": "dft", "known_error": "In our tests on 44 magnetic insulators of 3d metals, HSE06 missed the measured gap, mostly an edge of absorption, by 0.7 eV on average, and was usually too wide."}, "notes": ["Whether the gap is direct is judged in the zone of the magnetic cell, which is twice as large as the crystal's primitive cell and folds its bands.", "Excitations within a partly filled d shell can absorb light far below this gap.", "That is with the moments along c, and is only an estimate, since a magnet's band edges may be other states in the two methods.", "The remaining notes are on the crystal's structure and ground state.", "r²SCAN+U can choose the wrong magnetic order, or give one to a crystal that really has none."], "values": {"band_gap_eV": 4.68, "gap_type": "indirect", "least_direct_gap_eV": 4.82, "band_gap_with_spin_orbit_eV": 4.63, "sizes_of_the_largest_moments_within_atomic_spheres_μB": {"Cr": 2.41}}, "structure": {"cell": {"a": 5.687, "c": 7.431}, "sites": [["Rb", "1a", 0, 0, 0], ["Cr", "1b", 0, 0, 0.5], ["W", "2d", "1/3", "2/3", 0.2705], ["O", "2d", "1/3", "2/3", 0.0362], ["O", "6i", 0.1608, 0.8392, 0.3446]], "relaxed_in": "r²SCAN+U (U = 1 eV on Cr and 3 eV on W)", "starting_structure": "a calculated one from the Open Quantum Materials Database"}, "ground_state": {"method": "r²SCAN+U", "program": "dft", "energy_above_hull_meV_per_atom": 34, "band_gap_eV": 3.37, "band_gap_with_spin_orbit_eV": 3.32, "magnetic_order": "antiferromagnetic"}, "notes_on_the_results": {"notes": ["The gap with spin–orbit coupling is HSE06's, less the 0.05 eV that the coupling takes from the gap in r²SCAN+U on this structure."]}, "run_times": {"this_property": ["HSE06 single point with band energies (24 atoms, 16 k-points, bands at 5 k-points, spin-polarised): 42 s on 16 vCPUs (AMD EPYC)."]}}